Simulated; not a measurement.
{"formula": "Fe6CoIr", "space_group": "P4/mmm", "property": "Mössbauer parameters", "of": {"nucleus": "193Ir"}, "method": {"name": "r²SCAN", "program": "dft", "known_error": "These runs use the DFT code's usual PAW data, as the ground state did."}, "notes": ["The hyperfine field rests on the calculated magnetic order, leaves out its orbital and dipolar parts, which can be as large, and isn't given as a value. It has hardly been tested at this nucleus, and may be several times off.", "Spin–orbit coupling is left out, which can move the gradients at and beside Ir. In our tests it moved some heavy elements' by next to nothing, and Bi's in Bi₂Se₃ by over half.", "The gradients are those of the magnetic state, whose order, uneven filling of the orbitals or slight distortion can give a site a gradient or an asymmetry that the structure's symmetry forbids.", "The remaining notes are on the crystal's structure and ground state.", "r²SCAN puts the magnetic metals Cr, Fe and Co too low in energy beside many of their compounds, so one that has been made can seem unstable, most of all where that element is among its competing phases.", "The magnetic orders were compared without spin–orbit coupling, which is strong on Ir, and can change which is lowest.", "r²SCAN can give a metal moments that are too large, or that the real one lacks, and can choose the wrong order."], "values": {"sites": {"Ir": {"isomer_shift_mm_per_s": 0.9, "quadrupole_splitting_mm_per_s": -0.13, "Vzz_1e21_V_per_m2": -0.84, "asymmetry": 0, "Vzz_axis": "along c", "contact_hyperfine_field_T": null}}}, "structure": {"cell": {"a": 4.09, "c": 5.782}, "sites": [["Fe", "1a", 0, 0, 0], ["Fe", "1d", 0.5, 0.5, 0.5], ["Fe", "4i", 0, 0.5, 0.259], ["Co", "1b", 0, 0, 0.5], ["Ir", "1c", 0.5, 0.5, 0]], "relaxed_in": "r²SCAN", "starting_structure": "a calculated one from the Open Quantum Materials Database"}, "ground_state": {"method": "r²SCAN", "program": "dft", "energy_above_hull_meV_per_atom": 10, "magnetic_order": "ferromagnetic"}, "notes_on_the_results": {"notes": ["The parameters are for atoms at rest. Velocities are for the γ ray of 73 keV. The splitting has the sign of eQVzz, for the ground level's tabulated quadrupole moment Q of +751 mb (Stone, IAEA, INDC(NDS)-0833, 2021).", "At Ir the calculation gives a contact hyperfine field of −189.4 T, counted as positive along the crystal's net spin moment.", "By Löwdin's projections in the DFT code, Ir's d orbitals hold 8.14 electrons, and dxy + dx²−y² − (dxz + dyz)/2 − dz² is +0.02, with z along the axis of Vzz. These counts move charge from anions to cations, so they compare only between sites with like neighbours, and to about 0.03 electron. A positive imbalance makes Vzz more positive, but uneven p orbitals, which aren't counted, often outweigh it.", "The isomer shift is against Ir metal, from the density at the nucleus by a straight line that is fitted to the measured shifts of 7 sites. So few sites make the known error itself unsure, and five of them are complex ions, which we calculated in salts of our own choice."]}, "run_times": {"this_property": ["r²SCAN single point with electric field gradients (8 atoms, 3,920 k-points, spin-polarised): 49 s on 16 vCPUs (AMD EPYC).", "r²SCAN single point with electric field gradients on a coarser k-mesh as a check (8 atoms, 1,936 k-points, spin-polarised): 1.8 min on 4 vCPUs (Intel Xeon).", "r²SCAN single point (8 atoms, 864 k-points, spin-polarised): 77 s on 4 vCPUs (AMD EPYC).", "Together these used 25 vCPU-minutes."]}}